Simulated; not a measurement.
{"formula": "NiRhIr6", "space_group": "P4/mmm", "property": "Bader charges", "method": {"name": "r²SCAN, with Bader's analysis of the density", "program": "our DFT code", "known_error": "In our tests on over 100 crystals, our DFT code's and VASP's mean charges of an element differed by 0.01 e in the median, and by about 0.3 e at most, in perchlorates, where our DFT code's match a calculation with all the electrons."}, "notes": ["Sites are numbered by element in the order of the structure's list, and are given only where an element's atoms differ by 0.05 e or more.", "A Bader charge is not an oxidation state: in a salt it's usually smaller, and in an alloy it also counts how the atoms share the space.", "Our own script averages the atoms' charges, and gives any maximum of the density on a bond between two like atoms of a non-metal or metalloid to those atoms.", "Electrons between the atoms, as in an electride, count as an atom's unless the density has a maximum there.", "The values leave out spin–orbit coupling.", "The remaining notes are on the crystal's structure and ground state.", "r²SCAN can give a metal moments that are too large, or that the real one lacks, and can choose the wrong order."], "values": {"mean_charges_e": {"Ni": 0.42, "Rh": 0.19, "Ir": -0.1}, "charges_of_unlike_sites_e": {"Ir1": -0.13, "Ir2": -0.07, "Ir3": -0.1}, "mean_basin_volumes_Å3": {"Ni": 9.5, "Rh": 12.5, "Ir": 14.7}}, "structure": {"cell": {"a": 3.814, "c": 7.587}, "sites": [["Ni", "1a", 0, 0, 0], ["Rh", "1b", 0, 0, 0.5], ["Ir", "1c", 0.5, 0.5, 0], ["Ir", "1d", 0.5, 0.5, 0.5], ["Ir", "4i", 0, 0.5, 0.2477]], "relaxed_in": "r²SCAN", "starting_structure": "a calculated one from the Alexandria database"}, "ground_state": {"method": "r²SCAN", "program": "our DFT code", "energy_above_hull_meV_per_atom": 50, "magnetic_order": "antiferromagnetic"}, "run_times": {"this_property": ["Our DFT code, r²SCAN single point with Bader charges (16 atoms, 392 k-points, spin-polarised): 46 s on 16 vCPUs (AMD EPYC)."]}}